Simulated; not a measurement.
{"formula": "CsRb4CuSb2", "space_group": "R-3m", "property": "effective masses", "method": {"name": "r²SCAN+rVV10 without spin–orbit coupling or phonons, as the bare bands' conductivity masses, averaged over each edge's carriers at 300 K", "program": "The DFT code and BoltzTraP2 26.3.1", "known_error": "In our tests against HSE06 with spin–orbit coupling, r²SCAN's mean masses were 8% off for the electrons of 12 semiconductors and 13% off for the holes of nine, which were mostly too light."}, "notes": ["A carrier's mass is the harmonic mean over directions.", "The distance to the next band is the least at one k-point, among the states within 0.1 eV of the edge.", "Spin–orbit coupling on its heavy atoms can change the masses markedly.", "Coordinates of k are in the reciprocal axes of the conventional cell.", "The remaining notes are on the crystal's structure and ground state.", "The gap in r²SCAN+rVV10 is typically 20 to 30% too narrow, by our tests."], "structure": {"cell": {"a": 6.162, "c": 28.793}, "sites": [["Cs", "3a", 0, 0, 0], ["Rb", "6c", 0, 0, 0.14], ["Rb", "6c", 0, 0, 0.2834], ["Cu", "3b", 0, 0, 0.5], ["Sb", "6c", 0, 0, 0.4141]], "relaxed_in": "r²SCAN+rVV10", "starting_structure": "a calculated one from the Open Quantum Materials Database"}, "values": {"electron_mass_mₑ": 0.23, "electron_density_of_states_mass_mₑ": 0.22, "effective_density_of_conduction_states_at_300_K_per_cm3": 2.6e+18, "conduction_bottom_at": "Γ", "distance_to_the_next_conduction_band_eV": 1.03, "hole_mass_mₑ": 1.3, "hole_masses_by_direction_mₑ": {"in the ab plane": 1.4, "along c": 1.1}, "hole_density_of_states_mass_mₑ": 4.4, "effective_density_of_valence_states_at_300_K_per_cm3": 2.4e+20, "valence_top_at": "zone-boundary point k = (0.5, 0, 0.5)", "distance_to_the_next_valence_band_eV": 0.0}, "ground_state": {"method": "r²SCAN+rVV10", "program": "dft", "energy_above_hull_meV_per_atom": 5, "magnetic_order": "none"}, "run_times": {"this_property": ["r²SCAN+rVV10 single point with band energies, 2 runs (8 atoms, 32 k-points): 6 s (bands at 28 k-points) and 8 s (bands at 34 k-points) on 4 vCPUs (AMD EPYC).", "r²SCAN+rVV10 single point with band energies, 4 runs (8 atoms, 32 k-points): from 13 s (bands at 176 k-points) to 22 s (bands at 320 k-points) on 16 vCPUs (Intel Xeon), summing to 71 s.", "BoltzTraP2, band interpolation and Boltzmann transport (8 atoms, 3 bands, 460 irreducible k-points): 16 s on 4 vCPUs (AMD EPYC).", "Together these used 21 vCPU-minutes."]}}